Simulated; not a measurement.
{"formula": "ThS", "space_group": "Fm-3m", "property": "relaxed structure and ground state", "method": {"name": "r²SCAN-L", "program": "VASP 6.6.1", "in_general": "The crystal is relaxed with density functional theory in VASP, a plane-wave PAW code, using r²SCAN-L, a meta-GGA functional that takes the density's Laplacian in place of the orbitals' kinetic energy, with spin. DFT starts from a learned potential's guess (PET-MAD or PET-OMat) where that lies near the starting structure, and from the starting structure too where the guess goes far. A few collinear magnetic orders are tried wherever a moment survives, and the relaxation keeps the starting symmetry unless such an order lowers it. All this is at 0 K, for perfectly ordered crystals, without zero-point energy, spin–orbit coupling, a Hubbard U or long-range dispersion forces. VASP gives the energies, forces and stresses, and our own optimiser moves the atoms and the cell, with the stress corrected for the finite cutoff. With moments it converges badly in VASP at these settings. In our tests on 16 small magnets a tenth of its runs failed, and only four crystals had a result after four or more hours on 16 CPUs. Four elements that it doesn't take here converged in it to energies that seem too low by over 0.1 eV per atom, and a compound could do the same.", "caveats": ["In our tests this functional took one or more elements, which it isn't run on, to energies that seem too low by over 0.1 eV per atom. A compound could do the same."]}, "notes": ["Thorium has no stable isotope, so this crystal is radioactive."], "values": {"volume_Å3_per_atom": 23.49, "density_g_per_cm3": 9.33, "formation_energy_eV_per_atom": -1.99, "band_gap_eV": 0.0, "magnetic_order": "none"}, "structure": {"cell": {"a": 5.728}, "sites": [["Th", "4a", 0, 0, 0], ["S", "4b", 0.5, 0.5, 0.5]], "relaxed_in": "r²SCAN-L", "starting_structure": "a measured one from the Crystallography Open Database", "before_relaxation": {"space_group": "Fm-3m", "cell": {"a": 5.671}, "sites": [["Th", "4a", 0, 0, 0], ["S", "4b", 0.5, 0.5, 0.5]]}}, "measured": ["Measured at an unlisted temperature: a = 5.671 Å (Lovell et al., Journal of Nuclear Materials 39, 303, 1971; COD 1538652). The relaxed volume is 3.0% larger."], "notes_on_the_results": {"notes": ["Relaxed ThS: space group Fm-3m, 2 atoms in the primitive cell, 23.49 Å³ per atom, 9.33 g/cm³", "Neighbours: Th has 6 S at 2.86 Å [ThS₆ octahedron]. S has 6 Th at 2.86 Å.", "Formation energy: −1.990 eV per atom, from fcc Th (space group Fm-3m) and orthorhombic S₈ (space group Fddd).", "Magnetism: no moments. No lower state came from starting with parallel spins. The first, coarse run had moments, which died in the relaxation.", "Band gap (r²SCAN-L): none, so it is a metal. The density of states at the Fermi level, averaged over about 0.1 eV, is 0.71 per eV per atom."]}, "run_times": {"this_calculation": ["VASP, r²SCAN-L single point, 3 runs (2 atoms, light settings): from 48 s (1,024 k-points) to 2.4 min (5×5×5 k-mesh, spin-polarised) on 4 vCPUs, summing to 4.5 min.", "The learned potential PET-OMat, finite-difference Hessian to precondition DFT's relaxation, 3 runs (2 atoms): 10 s each on 4 vCPUs, summing to 30 s.", "VASP, r²SCAN-L relaxation, 3 runs (2 atoms, 3 steps): from 6.6 min (13×13×13 k-mesh) to 21 min (1,024 k-points, spin-polarised) on 4 vCPUs (AMD EPYC), summing to 47 min.", "VASP, r²SCAN-L single point with band energies (2 atoms, 1,024 k-points, bands at 96 k-points): 80 s on 4 vCPUs (Intel Xeon).", "Together these used 3.5 vCPU-hours."]}}